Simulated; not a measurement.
{"formula": "YAuS2", "space_group": "R-3m", "property": "point defect", "of": {"defect": "interstitial Au"}, "method": {"name": "DD-RSH-CAM supercell at one k-point, with the atoms held where r²SCAN+rVV10 left them after a search in PBEsol, and corrected for its size", "program": "VASP 6.6.1, with our DFT code for the band gap and the permittivities, and pydefect 0.10.1 for the correction"}, "notes": ["Charges from +3 to −1 were calculated, in a supercell of 48 atoms whose images lie 11.2 Å apart. There, at one mean-value k-point, away from Γ, VASP relaxed 13 defect structures with PBEsol, and then, with r²SCAN+rVV10, the best at each charge that the defect held. A relaxation stops, often at its first step in the second functional, once it is predicted to gain under 4 meV more in the first or 8 meV in the second, and that gain is counted. One that runs out of steps may have up to 50 meV left. The size correction (after Kumagai and Oba) uses a static permittivity of 9.0 to 10.0 by axis.", "VASP then ran DD-RSH-CAM on five of the defect's structures and on the perfect cell, with the atoms held. Those are the states that were stable in r²SCAN or might become so, with any other spin that lay lowest in PBEsol but that neither of the two could hold, and the hybrid hasn't tested any other charge. The valence-band top is the perfect cell's highest level, moved by r²SCAN's step from its k-point to the true top, and the gap of 3.4 eV is DD-RSH-CAM's by our DFT code. These values leave out spin–orbit coupling, which narrows the ground state's gap by 0.18 eV. DD-RSH-CAM's share of exact exchange falls from 100% at short range to 18% at long range, which is the inverse of the crystal's electronic permittivity, and is half way between at 0.4 Å. Where a band edge is made of d levels whose shell isn't full, DD-RSH-CAM's gap can be far too wide: by 1 to 3 eV in the monoxides from MnO to NiO (Liu et al., 2020, J. Phys.: Condens. Matter 32, 015502). In our tests it is 0.7 eV too wide in TiO₂, whose shell is empty, and in LiCoO₂, whose cobalt has no moment, it is 6.5 eV where HSE06 gives 4.2.", "Where Au has a partly filled d or f shell, its levels are less sure, since its structures and spins come from semilocal functionals, and a hybrid too can misplace such a shell.", "Only its likeliest places were calculated, so a lower one may have been missed. Only the nearest neighbours are listed, so longer bonds may be left out.", "The remaining notes are on the crystal's structure and ground state.", "The gap in r²SCAN+rVV10 is typically 20 to 30% too narrow, by our tests.", "With spin–orbit coupling a gap in r²SCAN+rVV10 is usually too narrow, so it needn't be nearer the real one than the gap without."], "caution": "Some of these results are doubtful; see the notes after them.", "values": {"host_band_gap_eV": 3.38, "stable_charges": [1, -1], "transition_levels": [{"charges": "+1/-1", "above_valence_band_eV": 2.58, "below_conduction_band_eV": 0.8}]}, "structure": {"cell": {"a": 4.06, "c": 22.081}, "sites": [["Y", "3a", 0, 0, 0], ["Au", "3b", 0, 0, 0.5], ["S", "6c", 0, 0, 0.3968]], "relaxed_in": "r²SCAN+rVV10", "starting_structure": "a calculated one from the Alexandria database"}, "ground_state": {"method": "r²SCAN+rVV10", "program": "our DFT code", "energy_above_hull_meV_per_atom": 78, "magnetic_order": "none"}, "notes_on_the_results": {"notes": ["As the Fermi level rises through the gap, the defect's charge goes from +1 to −1. (+1/−1) lies 2.58 eV above the valence-band top and 0.80 eV below the conduction-band bottom. It takes more than one electron at once (negative U), and there the charge 0 lies 0.13 eV higher.", "Counting from the valence-band top, the study from r²SCAN+rVV10's energies, in HSE06's gap of 2.8 eV, has (+1/0) at 1.76 eV; (0/−1) unsettled at 1.98 eV. That puts (+1/0) 1.00 eV below HSE06's conduction-band bottom. That study's energy at a charge of 0 isn't plain r²SCAN's, whose self-interaction tends to spread a carrier. The trapped electron's energy is taken from its orbital, as calculated in the same structure without that carrier. Not all of that study's levels are settled.", "At a charge of +1, it has 3 S at 2.55 to 2.58 Å and 3 Au at 2.85 Å. At a charge of −1, it has 2 S at 2.38 to 2.46 Å and 2 Au at 2.56 to 2.62 Å, and 2 Au atoms have moved 1.4 to 1.5 Å off their sites.", "With self-interaction taken out, the study in r²SCAN traps an electron 1.00 eV from the conduction-band bottom, at a charge of 0. Methods can differ by half an eV or more on such a carrier, even on one structure.", "The remaining notes are on the crystal's structure and ground state.", "Another structure of this formula, one built by analogy with a form of YCuS₂, in space group Pnma, lies 37 meV per atom below the crystal."], "on_the_method": {"known_error": "This sort of defect wasn't checked systematically, but donors' levels deeper than 0.1 eV were 0.4 eV from measured ones on average, and anion vacancies' 0.2 eV."}}, "run_times": {"this_property": ["Our DFT code, r²SCAN DFPT permittivity and Born charges with their ground state (4 atoms, 196 k-points, further k-points of its own for the field's response): 19 s on 4 vCPUs (Intel Xeon).", "Our DFT code, RPA@r²SCAN dielectric matrix at one q-point with its ground state (4 atoms, 4 k-points, 943 empty bands, 150 eV screening cutoff): 9 s on 16 vCPUs (Intel Xeon).", "Our DFT code, DD-RSH-CAM single point (4 atoms, 100 k-points): 28 s on 16 vCPUs (Intel Xeon).", "Our DFT code, DD-RSH-CAM's screened stand-in single point with band energies (4 atoms, 100 k-points, bands at 4 k-points): 66 s on 16 vCPUs (Intel Xeon).", "Our DFT code, r²SCAN single point, 2 runs (4 atoms): 4 s (100 k-points) and 7 s (400 k-points) on 4 vCPUs (AMD EPYC).", "Our DFT code, r²SCAN single point with band energies, 4 runs (4 atoms): from 5 s (100 k-points, bands at 18 k-points) to 7 s (196 k-points, bands at 4 k-points) on 4 vCPUs, summing to 24 s.", "Our DFT code, HSE06 single point with band energies (4 atoms, 100 k-points, bands at 4 k-points): 24 s on 16 vCPUs (Intel Xeon).", "Our DFT code, r²SCAN DFPT Γ-point phonons, permittivity and Born charges with their ground state (4 atoms, 196 k-points, further k-points of its own for the field's response): 47 s on 4 vCPUs (Intel Xeon).", "pydefect, finite-size charge corrections, 26 runs: 2 to 3 s each on 4 vCPUs (AMD EPYC), summing to 60 s.", "Its runs, timed or not, include those on the perfect crystal, and the semilocal search for the defect's structures."]}}